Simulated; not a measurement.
{"material": "amorphous SiO₂/largely crystalline HfO₂ with an oxide layer of 75% P and 25% La", "family": "dipole layers between amorphous silica and largely crystalline hafnia", "design": {"dopant": "La", "codopant": "P", "share": 75}, "added_cations_1e14_per_cm2": {"La": 1.81, "P": 5.44}, "method": "Learned potentials made this structure. NEP89 quenched the two films, and PET-MAD relaxed them, and then, with every mass set to 25 u, melted the middle of the stack at 5000 K, held it at 3200 K for 4.5 ps, cooled it to 1400 K in 9 ps and then to 100 K, and relaxed it. r²SCAN at 500 eV (PAW, Γ point, dipole correction) then relaxed it for up to 12 steps, towards 0.12 eV/Å. Atoms tagged 0 stayed where the potentials put them, and those tagged 2 moved as one body. The undoped stacks' and crystalline oxides' values were calculated beforehand in the DFT code, with the same PAW files. A threshold shift is the vacuum step of a blank, which is the same stack with a layer of HfO₂, less this stack's. In trials with P alone, no chain of bonds joined the silica to the hafnia in 3 of 16 cells. The shift of such a cell is that of two separate faces with the oxide between them, and not of a bonded gate stack.", "check_against_measurements": "This method missed its check: for six elements, differences between mean shifts were 0.32 V off, where 0.25 was allowed and predicting no change gives 0.44. That supports a large change's direction, and not its size. The other quantities are unchecked. No measured shift was compared for P.", "limits": "There is no silicon channel, gate metal or fixed charge, and the layer was put at the interface by hand. The potentials have no explicit long-range electrostatics. PET-MAD's energies favour large dipoles more than r²SCAN's do, so it probably exaggerates differences between layers. The slab's free faces can set its gap. The melt's height is fixed by an assumed volume for each oxide, which the added thickness mostly repeats.", "note": "This is one small glass. Its step scatters from glass to glass by 0.6 to 1.2 V, depending on the layer, so only the mean of many is a prediction. A state's shares are as the DFT code divides it among the atoms, and another division would give other shares.", "zero_of_the_shifts": "The blank only adds HfO₂ to HfO₂, which should shift nothing, yet its vacuum step lies 0.26 ± 0.05 V from that of the stack with no layer, for an unknown cause. So the zero of these shifts is unsure by about that much, and those from the blank were mostly more negative than the measured ones.", "threshold_shift_of_all_cells_V": {"mean": -0.51, "standard_error": 0.103, "cells": 127, "mean_from_the_stack_with_no_layer": -0.246}, "r2SCAN": {"vacuum_step_hafnia_less_silica_eV": -4.492, "slab_gap_eV": 1.356, "highest_filled_state_shares": {"O": 0.94, "Si": 0.04, "Hf": 0.0, "La": 0.02, "P": 0.0}, "lowest_empty_state_shares": {"O": 0.41, "Si": 0.0, "Hf": 0.59, "La": 0.0, "P": 0.0}, "threshold_shift_V": 3.263, "largest_force_left_eV_per_angstrom": 1.171, "dopants": {"La": {"effective_coordination_number": 5.68, "oxygen_bond_angstrom": 2.426, "share_of_its_oxygens_on_Si": 0.6, "share_of_its_oxygens_on_Hf": 0.0}, "P": {"effective_coordination_number": 3.85, "oxygen_bond_angstrom": 1.533, "share_of_its_oxygens_on_Si": 0.17, "share_of_its_oxygens_on_Hf": 0.52}}, "Si_O_Si_bridges": 42, "oxygens_on_one_Si": 12, "O_O_bonds": 0}, "structure_from_the_learned_potentials": {"cell_angstrom": [10.5, 10.5, 30.0], "elements": "O Si O O Si Si O O O O O Si O Si O Si O O Si O O O O Si Si O Si O Si O Si O O O Si Si O O Si O O O Si O Si O Si Si Si O O O Si Si O O O Si O O O O O O O Si O O O O O O O O O Hf Hf O O O O O O O O Hf O O O O O O O Hf O O O O O O Hf Hf O O O O Hf O Hf Hf O O O Hf Hf O O O O Hf O O O Hf O Hf O O O Hf Hf Hf O Hf O Hf O Hf Hf Hf Hf O O Hf O La O O O O O O O O P O P O O O La O P O P O P O O P", "tags": "10000011001001100010110110111100101010111001000100110000111000100000101021221112222212211222121221111221111112211112122111212222222222111122111111111111111111111111111111", "positions_angstrom": [[8.343, 9.412, 9.559], [5.124, 1.172, 6.158], [5.323, 3.706, 8.496], [8.865, 1.651, 5.861], [7.66, 2.62, 6.38], [10.136, 1.412, 6.832], [5.374, 0.982, 12.548], [4.061, 0.39, 10.182], [8.237, 4.099, 6.128], [4.528, 6.225, 8.502], [8.308, 7.467, 11.299], [8.641, 9.618, 7.988], [7.549, 8.554, 5.137], [4.719, 1.437, 11.198], [3.619, 2.564, 11.483], [0.167, 6.698, 8.522], [8.772, 8.165, 7.286], [3.753, 8.69, 8.964], [2.939, 10.039, 9.414], [9.89, 0.076, 7.71], [9.965, 4.011, 10.452], [9.316, 1.3, 13.775], [0.75, 8.021, 7.726], [9.893, 7.305, 11.482], [1.588, 9.369, 12.149], [2.434, 0.303, 8.022], [7.342, 8.52, 10.551], [6.731, 9.493, 11.636], [2.456, 3.388, 10.756], [3.219, 4.437, 9.818], [5.025, 7.752, 8.547], [9.002, 6.321, 5.318], [6.053, 1.936, 10.271], [10.246, 2.674, 7.86], [5.942, 4.619, 16.332], [6.013, 2.256, 8.693], [4.905, 4.971, 17.493], [3.163, 4.462, 7.099], [10.322, 2.624, 9.574], [1.656, 4.204, 11.877], [6.302, 0.491, 15.162], [3.552, 1.296, 5.778], [1.809, 5.321, 6.797], [0.174, 8.542, 12.146], [9.44, 5.14, 6.346], [1.423, 5.681, 8.35], [2.34, 0.419, 6.412], [0.061, 4.445, 11.925], [8.935, 7.883, 5.678], [7.305, 10.165, 7.264], [1.765, 9.827, 10.544], [5.816, 3.131, 15.728], [4.047, 4.688, 8.491], [1.264, 8.144, 6.177], [5.156, 1.198, 7.796], [0.493, 4.634, 6.076], [6.236, 7.817, 9.605], [6.058, 1.603, 16.198], [9.38, 1.519, 10.204], [9.471, 5.82, 7.824], [0.996, 1.225, 6.007], [10.416, 8.448, 5.274], [10.28, 5.973, 12.267], [2.024, 6.709, 5.93], [6.22, 2.295, 5.668], [6.49, 9.203, 6.216], [7.465, 2.416, 7.984], [5.609, 8.139, 7.071], [10.454, 7.166, 9.985], [2.268, 9.375, 5.89], [1.439, 2.459, 9.889], [5.518, 10.246, 5.481], [4.427, 4.997, 24.813], [10.227, 2.809, 18.721], [6.912, 10.246, 23.046], [8.387, 3.246, 24.432], [8.291, 6.313, 21.166], [5.406, 8.527, 21.208], [9.832, 5.032, 21.016], [1.662, 3.243, 23.047], [4.43, 8.495, 24.81], [6.909, 3.247, 23.05], [9.634, 3.255, 22.845], [4.43, 1.496, 24.81], [3.002, 0.444, 14.914], [5.797, 4.997, 23.34], [4.387, 10.248, 22.853], [7.603, 6.481, 19.298], [2.72, 0.321, 18.22], [1.662, 6.743, 23.049], [1.987, 1.491, 24.86], [9.682, 1.498, 24.799], [7.29, 1.757, 17.421], [0.548, 4.994, 23.332], [5.32, 3.046, 19.326], [7.241, 8.497, 24.861], [1.986, 4.991, 24.862], [5.008, 10.092, 18.969], [8.2, 8.364, 20.893], [5.461, 1.36, 21.171], [1.387, 1.525, 19.302], [0.552, 8.492, 23.33], [4.383, 6.748, 22.854], [4.185, 4.984, 20.675], [6.653, 5.147, 21.277], [7.339, 4.655, 17.274], [6.784, 1.617, 19.548], [9.082, 3.176, 15.458], [6.696, 8.35, 19.341], [0.552, 1.492, 23.329], [7.242, 1.495, 24.86], [7.837, 3.427, 19.432], [5.118, 6.97, 19.235], [9.24, 10.175, 20.602], [3.864, 3.029, 20.654], [1.987, 8.494, 24.86], [2.822, 1.176, 20.826], [6.911, 6.746, 23.05], [1.664, 10.244, 23.044], [8.701, 3.187, 17.355], [8.176, 7.012, 15.648], [7.665, 3.028, 13.266], [9.68, 4.998, 24.806], [9.459, 3.106, 20.648], [9.682, 8.495, 24.801], [8.388, 6.744, 24.434], [4.382, 3.252, 22.855], [9.635, 6.747, 22.845], [7.24, 4.996, 24.863], [3.132, 3.242, 24.439], [8.388, 10.245, 24.43], [5.799, 1.496, 23.339], [9.638, 10.247, 22.845], [3.134, 10.242, 24.436], [7.863, 5.836, 13.483], [6.061, 5.037, 19.14], [2.33, 3.225, 19.46], [3.926, 6.897, 20.783], [3.134, 6.742, 24.439], [5.8, 8.497, 23.338], [4.174, 10.257, 20.834], [8.226, 1.473, 20.998], [7.575, 10.228, 19.388], [0.204, 9.457, 17.065], [8.89, 9.48, 16.043], [7.897, 0.977, 11.874], [0.275, 1.525, 21.093], [0.39, 8.588, 21.002], [4.77, 1.263, 17.217], [0.656, 0.696, 15.923], [4.178, 9.279, 16.714], [10.349, 0.039, 18.912], [10.114, 3.613, 13.255], [2.972, 8.802, 12.671], [8.311, 8.192, 16.644], [2.805, 8.771, 20.546], [1.473, 8.062, 20.012], [1.116, 10.482, 13.372], [6.008, 5.753, 15.208], [6.966, 8.395, 17.347], [4.831, 9.616, 13.862], [1.287, 8.363, 18.57], [1.583, 10.464, 14.874], [9.442, 7.835, 17.634], [8.986, 2.764, 13.925], [1.386, 9.007, 15.487], [4.103, 10.416, 17.626], [1.908, 6.618, 20.278], [6.402, 7.904, 14.12], [7.102, 6.622, 14.436]]}, "structure_after_r2SCAN": {"cell_angstrom": [10.5, 10.5, 30.0], "elements": "O Si O O Si Si O O O O O Si O Si O Si O O Si O O O O Si Si O Si O Si O Si O O O Si Si O O Si O O O Si O Si O Si Si Si O O O Si Si O O O Si O O O O O O O Si O O O O O O O O O Hf Hf O O O O O O O O Hf O O O O O O O Hf O O O O O O Hf Hf O O O O Hf O Hf Hf O O O Hf Hf O O O O Hf O O O Hf O Hf O O O Hf Hf Hf O Hf O Hf O Hf Hf Hf Hf O O Hf O La O O O O O O O O P O P O O O La O P O P O P O O P", "tags": "10000011001001100010110110111100101010111001000100110000111000100000101021221112222212211222121221111221111112211112122111212222222222111122111111111111111111111111111111", "positions_angstrom": [[8.385, 9.402, 9.576], [5.124, 1.172, 6.158], [5.323, 3.706, 8.496], [8.865, 1.651, 5.861], [7.66, 2.62, 6.38], [10.136, 1.412, 6.832], [5.323, 0.853, 12.528], [4.011, 0.362, 10.212], [8.237, 4.099, 6.128], [4.528, 6.225, 8.502], [8.33, 7.452, 11.309], [8.641, 9.618, 7.988], [7.549, 8.554, 5.137], [4.677, 1.405, 11.214], [3.596, 2.545, 11.535], [0.167, 6.698, 8.522], [8.772, 8.165, 7.286], [3.753, 8.69, 8.964], [2.917, 10.031, 9.384], [9.89, 0.076, 7.71], [10.018, 4.11, 10.345], [9.816, 1.028, 13.152], [0.75, 8.021, 7.726], [9.919, 7.301, 11.49], [1.638, 9.229, 12.031], [2.434, 0.303, 8.022], [7.387, 8.448, 10.469], [6.711, 9.418, 11.521], [2.464, 3.387, 10.76], [3.226, 4.398, 9.806], [5.025, 7.752, 8.547], [9.002, 6.321, 5.318], [6.013, 1.902, 10.279], [10.246, 2.674, 7.86], [5.985, 3.492, 15.546], [6.013, 2.256, 8.693], [4.955, 3.964, 16.684], [3.163, 4.462, 7.099], [10.328, 2.674, 9.534], [1.696, 4.311, 11.835], [6.76, -0.5, 14.452], [3.552, 1.296, 5.778], [1.809, 5.321, 6.797], [0.152, 8.567, 12.183], [9.44, 5.14, 6.346], [1.423, 5.681, 8.35], [2.34, 0.419, 6.412], [0.1, 4.497, 11.811], [8.935, 7.883, 5.678], [7.305, 10.165, 7.264], [1.71, 9.841, 10.505], [5.776, 1.949, 15.184], [4.047, 4.688, 8.491], [1.264, 8.144, 6.177], [5.156, 1.198, 7.796], [0.493, 4.634, 6.076], [6.261, 7.749, 9.581], [6.38, 0.522, 15.539], [9.282, 1.66, 10.184], [9.471, 5.82, 7.824], [0.996, 1.225, 6.007], [10.416, 8.448, 5.274], [10.259, 5.975, 12.323], [2.024, 6.709, 5.93], [6.22, 2.295, 5.668], [6.49, 9.203, 6.216], [7.465, 2.416, 7.984], [5.609, 8.139, 7.071], [10.495, 7.159, 10.01], [2.268, 9.375, 5.89], [1.412, 2.432, 9.962], [5.518, 10.246, 5.481], [4.429, 3.848, 24.031], [10.316, 1.676, 18.029], [6.914, 9.097, 22.263], [8.389, 2.098, 23.65], [8.357, 5.165, 20.377], [5.42, 7.376, 20.488], [9.92, 3.886, 20.296], [1.664, 2.094, 22.264], [4.432, 7.346, 24.027], [6.911, 2.098, 22.268], [9.636, 2.106, 22.063], [4.432, 0.347, 24.028], [3.45, -0.328, 15.101], [5.799, 3.848, 22.558], [4.389, 9.099, 22.07], [7.778, 5.318, 18.503], [3.157, -0.878, 17.745], [1.664, 5.594, 22.266], [1.989, 0.342, 24.078], [9.684, 0.349, 24.016], [7.629, 0.787, 16.649], [0.55, 3.845, 22.549], [5.437, 1.988, 18.531], [7.243, 7.348, 24.079], [1.988, 3.842, 24.079], [5.181, 8.612, 18.24], [8.237, 7.241, 20.127], [5.477, 0.202, 20.292], [1.475, 0.372, 18.358], [0.554, 7.343, 22.547], [4.385, 5.6, 22.072], [4.169, 3.823, 20.0], [6.711, 4.035, 20.503], [7.37, 3.605, 16.509], [6.896, 0.543, 18.699], [10.14, 2.495, 15.211], [6.837, 7.222, 18.525], [0.554, 0.344, 22.546], [7.244, 0.346, 24.078], [7.939, 2.384, 18.705], [5.264, 5.806, 18.519], [9.263, 9.073, 19.866], [3.921, 1.868, 19.8], [1.989, 7.345, 24.078], [2.819, 0.068, 20.085], [6.913, 5.597, 22.268], [1.666, 9.095, 22.261], [8.886, 2.316, 16.705], [8.071, 6.116, 14.467], [8.017, 2.456, 13.872], [9.682, 3.85, 24.024], [9.54, 1.948, 19.908], [9.684, 7.346, 24.019], [8.39, 5.596, 23.651], [4.384, 2.103, 22.073], [9.637, 5.598, 22.062], [7.242, 3.847, 24.081], [3.134, 2.093, 23.657], [8.39, 9.096, 23.648], [5.801, 0.347, 22.556], [9.64, 9.098, 22.062], [3.136, 9.093, 23.654], [7.397, 4.948, 12.32], [6.162, 3.936, 18.33], [2.473, 2.021, 18.512], [4.016, 5.752, 20.005], [3.136, 5.593, 23.657], [5.802, 7.348, 22.556], [4.174, 9.125, 19.958], [8.253, 0.364, 20.228], [7.68, 9.132, 18.576], [0.235, 8.247, 16.425], [9.027, 8.382, 15.306], [7.823, 0.916, 11.82], [0.301, 0.345, 20.31], [0.408, 7.347, 20.264], [5.373, -0.097, 16.718], [1.098, -0.14, 16.079], [4.459, 8.052, 15.935], [10.419, -1.234, 18.234], [10.136, 3.531, 13.036], [2.945, 8.381, 12.297], [8.435, 7.005, 15.639], [2.814, 7.58, 19.762], [1.496, 6.828, 19.289], [1.6, 10.248, 13.458], [6.054, 4.575, 14.383], [7.227, 7.164, 16.565], [4.968, 8.958, 13.194], [1.243, 7.076, 17.836], [1.993, 9.842, 14.867], [9.657, 6.409, 16.389], [9.53, 2.341, 13.784], [1.659, 8.336, 15.042], [4.399, 9.161, 16.894], [1.971, 5.405, 19.54], [5.959, 6.84, 13.392], [6.81, 5.61, 13.453]]}, "run_times": ["melt and quench of 2 cells with the learned potential PET-MAD, 64 runs (170 atoms): 2,454 to 5,757 s each on 4 vCPUs (AMD EPYC, Intel Xeon).", "r²SCAN relaxation, 128 runs (170 atoms): 108 to 1,222 s each on 16 vCPUs (AMD EPYC, Intel Xeon).", "HSE06 single point, 4 runs (170 atoms): 408 to 921 s each on 16 vCPUs (AMD EPYC, Intel Xeon)."]}